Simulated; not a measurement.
{"formula": "NiRh4Zn2Ge", "space_group": "P4/mmm", "property": "plasma frequency and Fermi velocity", "method": {"name": "r²SCAN", "program": "The DFT code and BoltzTraP2 26.3.1", "known_error": "In our tests on 28 metals, its plasma frequencies missed the measured ones by 13% in the median and were mostly too high, most of all in the magnets Fe and FeSn, at 1.7 and 2.6 times the measured."}, "notes": ["BoltzTraP2 interpolated the bands from 189 irreducible k-points. The sums over the Fermi surface are at 300 K, without spin–orbit coupling. The plasma frequency is Drude's, unscreened. All electrons are taken to have one mean free path λ, which isn't calculated. Correlations that make electrons heavier are left out.", "These are the figures of the magnetic order that is given, and can change much with that order.", "The remaining notes are on the crystal's structure and ground state.", "r²SCAN can give a metal moments that are too large, or that the real one lacks, and can choose the wrong order."], "structure": {"cell": {"a": 4.207, "c": 5.935}, "sites": [["Ni", "1a", 0, 0, 0], ["Rh", "4i", 0, 0.5, 0.2527], ["Zn", "1b", 0, 0, 0.5], ["Zn", "1c", 0.5, 0.5, 0], ["Ge", "1d", 0.5, 0.5, 0.5]], "relaxed_in": "r²SCAN", "starting_structure": "a calculated one from the Open Quantum Materials Database"}, "values": {"plasma_frequency_eV": 4.05, "rms_fermi_velocity_1e5_m_per_s": 5.62, "resistivity_times_mean_free_path_1e-16_ohm_m2": 20.6, "lowest_plasma_frequency_eV": 3.94, "highest_plasma_frequency_eV": 4.11, "resistivity_times_mean_free_path_along_best_axis_1e-16_ohm_m2": 19.2, "resistivity_times_mean_free_path_along_worst_axis_1e-16_ohm_m2": 24.0, "spin_polarisation_of_current_percent": 43}, "ground_state": {"method": "r²SCAN", "program": "dft", "energy_above_hull_meV_per_atom": 34, "magnetic_order": "ferromagnetic"}, "notes_on_the_results": {"notes": ["The plasma frequency is 4.11 eV in the ab plane and 3.94 along c, with a root mean square of 4.05.", "The resistivity times λ is 19.2 × 10⁻¹⁶ Ω m² in the ab plane and 24.0 along c, with a harmonic mean of 20.6.", "The mean plasma frequency is 3.43 eV for the majority spin and 2.16 eV for the minority spin, which add in squares. In these sums the two spins have 0.09 and 0.17 states per eV and atom, with root-mean-square velocities of 8.18 and 3.68 × 10⁵ m/s. With one relaxation time, the current's spin polarisation is 43%, in favour of the majority spin."]}, "run_times": {"this_property": ["r²SCAN single point with band energies, 3 runs (8 atoms, 810 k-points, spin-polarised): from 11 s (bands at 84 k-points) to 18 s (bands at 320 k-points) on 16 vCPUs (AMD EPYC), summing to 41 s.", "BoltzTraP2, band interpolation and Boltzmann transport, 2 runs (8 atoms, 15 bands): 19 s (189 irreducible k-points) and 22 s (84 irreducible k-points) on 4 vCPUs (AMD EPYC).", "Together these used 14 vCPU-minutes."]}}